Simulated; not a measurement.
{"film": "amorphous In–Al–Zn oxide (In:Al:Zn = 3:1:2)", "defect": "one added H", "series": "Added H atoms in amorphous In–Al–Zn oxide (In:Al:Zn = 3:1:2), from site to site", "method": "Plane-wave PAW DFT in our DFT code, at the one k-point (¼, ¼, ¼) and at the film's own fixed lattice. r²SCAN found the structures, with the middle of a smooth cutoff at 330 eV in the searches and then at 540 eV. HSE06, DD-PBE0 and HISS are single points at those structures, at 510 eV. DD-PBE0 has 1/ε∞ = 0.274 of exact exchange, by the film's calculated ε∞, and HISS is a double range-separated hybrid. An even number of electrons was relaxed without spin, and then tested for a lower magnetic state in r²SCAN, but in the hybrids only at saddles with a narrow gap. \"HSE06, relaxed\" is no single point, but has each structure converged again in HSE06. At each charge DFT relaxed starting structures about the site, and for a full shell that stayed there a learned potential proposed more. The lowest form at the site was taken, which needn't be the lowest in the cell. Where hops were searched, it then settled, step by step, into any lower minimum that it reaches with its electrons kept, either over less than 0.2 eV or, if that minimum is no hop away, by a way no higher than its lowest hop. Values are for the settled form unless they say otherwise. H was searched throughout one sphere, of radius 3.5 Å about an O, so its forms lie at different places. At +1 it's a hydroxyl. At −1 it was searched as H⁻ on metal, and separately as a hydroxyl beside two electrons that metals trap within 4.2 Å of the H, and a level takes the lower of those in each method unless it says otherwise. That second search mostly began by drawing two metals together as the O between them made way, or by making room for a lone pair on any Sn, Sb or Ge. It had no learned potential, hops or settling, so how fast its form arises is unknown, and charge 0 wasn't started from it. A hop moves an O or H by over 1.5 Å to another site, or changes what an H is bonded to. It keeps any trapped electrons at every minimum and saddle on its way, and in r²SCAN has a barrier back of at least 0.15 eV. Its barrier is r²SCAN's highest saddle over the start, with no zero-point energy or correction for images. Where it has several, those within 0.1 eV of that one were tested too, and some lower ones, as where its prefactor is large. Its rate adds the waiting time over any of them that lengthens the wait by a quarter or more in some method. An untested one may still be the slowest. A rate is along that one way, and counts no time in any minimum but the start. A hop's end may fall further. A single hop may be undone, so these aren't the activation energies of diffusion. Climbing-image nudged elastic bands (NEBs) ran towards the likeliest neighbouring minima. A saddle was sought at each hump, and any that converged was relaxed down both sides, until saddles, or NEBs with no hump, joined the two ends, or a few rounds had run. The lowest hops found are given, with each sort of end in turn. Rates are from harmonic transition-state theory with quantum modes and no thermal expansion, times Skodje and Truhlar's tunnelling factor for a parabolic barrier. A prefactor is one saddle's rate divided by exp(−barrier/kT), so it includes the zero-point energy, which the barrier leaves out. Every method's rate has r²SCAN's prefactor, in which any other mode within 15 cm⁻¹ of zero counts as 15. The modes are the whole cell's, at the lower cutoff. Structures and charges are r²SCAN's. A metal counts as bonded to O and to H within 2.65 and 2.45 Å for In, 2.35 and 2.2 Å for Al and 2.5 and 2.25 Å for Zn. A bond to O is broken or made if it passes that by 0.15 Å on both sides. Coordinates are in Å from the O, the vacant site, the H or the middle of two H.", "film's_making": "The film is modelled by 6 cubic and periodic cells of 154 atoms, with no surface and no hydrogen of their own. They're fully oxidised (In at +3, Al at +3, Zn at +2), so no cation dopes them, and they have no carriers. A learned potential cooled each from a melt, at 30 K/ps from 1,900 to 700 K, at no pressure. Its cations began mixed at random, and cells so small can't show whether they would separate. r²SCAN relaxed the cells to zero pressure, though a cube keeps a shear stress, mostly of 1 to 2 GPa, and aged them: it put a vacancy (neutral, and +2) or a proton at each O, or a hydride beside each metal atom, relaxed, undid that and relaxed again, and kept forms that were over 0.04 eV lower with no O–O or metal–metal bond. A wider search can still find lower ones. A sputtered or ALD film isn't made so, and its structure may differ.", "known_errors": "A random sample of defects was repeated, across some tens of amorphous oxides of In or Sn with various other cations. At the same structures, 55 r²SCAN barriers differed in VASP by 0.04 eV (root mean square; 5% of their mean). Against the RPA at the same structures, 227 barriers differed by 14% of their mean in r²SCAN, 8% in HSE06, 7% in DD-PBE0 and 18% in HISS (root mean squares). On average r²SCAN's were 7% lower, and HISS's 7% higher. The following tests are of the same methods in amorphous In–Ga–Zn oxides, and not in this film. At 34 sites r²SCAN's search was repeated with twice the effort and another seed. Of their 50 lowest barriers, 37 stayed within 0.05 eV. The rest moved by a median of 24%, and three several-fold, mostly as the defect began in another form. At the full cutoff and with opposite finite differences, 12 hops' r²SCAN prefactors moved by 0.08 of a decade (root mean square; 20%), but the harmonic approximation itself wasn't tested. Converged again in cells eight times as large, in r²SCAN at the lower cutoff, 61 barriers moved by 0.10 eV (root mean square; 12% of their mean), and most where the defect rearranges the film widely. Nine more had saddles whose filled level lay over r²SCAN's conduction edge or within 0.3 eV of it, and at least four of those ionised. Even with their electrons kept at the defect, the nine fell by 25% on average (17% in HSE06 at those structures), and two by over 75%. ", "lab_check": "Nothing that this method gives for defects in this film has been checked against measurements. Against six measured amorphous oxides with Sn or Mg, HSE06's gaps were on average 31% too narrow, and HISS's and DD-PBE0's 12 and 15% off (root mean squares). What follows is of the same method in oxides of In, Ga and Zn alone. We found no measurement of single hops in a film, or of H⁻'s, so only H⁺'s long-range diffusion was tested. For H⁺ in crystalline In₂O₃, HSE06's diffusivity at 450 °C was 6 times the measured one, within our bar of 30 times, but its activation energy was 44% (0.21 eV) too high, which misses our bar of 25%. In amorphous InGaZnO₄, HSE06's diffusivity (a geometric mean of eight cells) was off from four measured ones by a factor of 12 (from the logarithms' root mean square), within the bar of 30, being about 12 times too low at 100 °C and 19 times too high at 400. Its activation energy was 54% (0.44 eV) over the slope through those four, which misses the bar of 25%, and the other methods' were 46 to 68% over. The search was widened after the first comparison, in which HSE06 had a factor of 14 and 61%. The four are from one study, by way of a later paper's figure, of films rich in H whose ratio we took to be 1:1:1, and don't lie on one line: deuterium's slope up to 200 °C is 0.89 eV, and H's from 300 °C is 1.29. In crystalline ZnO, where we set no bar as measured slopes disagree, HSE06's diffusivity at 300 °C was about 85 times two measured ones, which traps may lower. Models of films' anneals and transistors' drift that were built on like calculations have missed their tests against measurements.", "cell": {"atoms": "In33 Al11 Zn22 O88", "side_Å": 12.57, "film's_density_g/cm³": 5.88}, "site": "cell 3, site 137, an O that was chosen at random, apart from its cell's others", "charges": [{"charge": "+1", "start": {"hydrogen_is": "a hydroxyl", "hydrogen": [{"nearest_O_Å": 0.977, "next_O_Å": 1.9, "between_those_O_Å": 2.85, "nearest_O's_metals": "In at 2.23 Å (6 O), In at 2.26 Å (6 O), In at 2.44 Å (6 O)", "Bader_charge_e": 0.59}]}, "search": "16 relaxations at neighbouring places, 27 NEBs and 34 saddles", "hops": [{"hop": "the proton moves to another O", "saddles_on_the_way": 2, "at_the_highest": "H turns on its O", "H_moves_Å": [2.09], "film's_change": {"furthest_move": "Zn by 1.41 Å", "move_over_0.5_Å": "1 Zn, 1 O and 1 In", "bonds_broken": "1 In–O and 2 Zn–O", "bonds_made": "1 In–O and 2 Zn–O"}, "saddle": {"its_unstable_mode_moves_most": "H", "hydrogen": [{"nearest_O_Å": 0.96, "next_O_Å": 2.07, "between_those_O_Å": 2.88, "nearest_O's_metals": "Zn at 2.06 Å (4 O), In at 2.21 Å (6 O), In at 2.65 Å (6 O)", "Bader_charge_e": 0.53}], "atoms_within_3.5_Å_of_the_moving_H_xyz": "H 0.00 0.00 0.00; O -0.39 -0.69 0.55; O -0.35 1.96 -0.60; In 1.88 1.39 -0.23; Zn -1.03 -1.90 -0.99; In -0.89 1.72 1.52; O 2.60 -0.60 -0.44; O 1.26 1.60 1.80; O -2.45 -0.64 -1.14; Zn 1.52 -0.92 -2.17; In -0.31 -1.49 2.60; O 1.54 1.02 -2.39; In -2.36 1.40 -1.45; O -2.80 1.23 0.67; O -0.06 -1.83 -2.65; O 1.28 -2.58 1.69; Zn -3.22 -0.74 0.76; O -1.34 0.42 3.14", "imaginary_wavenumber_cm⁻¹": 459}, "end": {"hydrogen_is": "a hydroxyl", "hydrogen": [{"nearest_O_Å": 1.021, "next_O_Å": 1.51, "between_those_O_Å": 2.48, "nearest_O's_metals": "Zn at 1.95 Å (4 O), In at 2.18 Å (5 O), In at 2.43 Å (6 O)", "Bader_charge_e": 0.61}]}, "end_over_the_start_eV": {"r²SCAN": 0.6, "HSE06": 0.58, "DD-PBE0": 0.58, "HISS": 0.58, "HSE06, relaxed": 0.57}, "barrier_eV": {"r²SCAN": 0.97, "HSE06": 0.95, "DD-PBE0": 0.94, "HISS": 0.91, "HSE06, relaxed": 0.94}, "barrier's_range_across_methods": {"eV": 0.05, "percent_of_their_mean": 6}, "zero-point_change_eV": -0.02, "rates": {"100 °C": {"prefactor_THz": 40.0, "log10_of_the_rate_per_second": {"r²SCAN": 0.6, "HSE06": 0.8, "DD-PBE0": 0.8, "HISS": 1.3, "HSE06, relaxed": 0.9}, "range_in_decades": 0.7, "H's_rate_over_D's": 1.5}, "250 °C": {"prefactor_THz": 40.0, "log10_of_the_rate_per_second": {"r²SCAN": 4.3, "HSE06": 4.5, "DD-PBE0": 4.5, "HISS": 4.8, "HSE06, relaxed": 4.5}, "range_in_decades": 0.5, "H's_rate_over_D's": 1.4}, "400 °C": {"prefactor_THz": 40.0, "log10_of_the_rate_per_second": {"r²SCAN": 6.4, "HSE06": 6.5, "DD-PBE0": 6.5, "HISS": 6.8, "HSE06, relaxed": 6.5}, "range_in_decades": 0.4, "H's_rate_over_D's": 1.3}}}, {"hop": "the proton moves to another O", "saddles_on_the_way": 1, "H_moves_Å": [2.6], "film's_change": {"furthest_move": "Zn by 1.48 Å", "move_over_0.5_Å": "1 Zn, 1 O and 1 In", "bonds_broken": "1 In–O and 1 Zn–O", "bonds_made": "1 In–O and 3 Zn–O"}, "saddle": {"its_unstable_mode_moves_most": "H", "hydrogen": [{"nearest_O_Å": 1.125, "next_O_Å": 1.34, "between_those_O_Å": 2.43, "nearest_O's_metals": "In at 2.20 Å (6 O), Zn at 2.24 Å (5 O), In at 2.25 Å (6 O), In at 2.34 Å (6 O)", "Bader_charge_e": 0.59}], "atoms_within_3.5_Å_of_the_moving_H_xyz": "H 0.00 0.00 0.00; O -0.32 1.04 -0.28; O 0.39 -1.03 0.77; In -0.54 0.69 2.02; In 2.30 0.10 0.54; O 1.87 0.04 -1.67; In -2.30 0.36 -0.96; Zn -0.43 -2.61 -0.25; O -2.06 -1.66 -0.46; Zn 0.45 1.24 -2.37; O -2.52 0.24 1.30; O 1.62 0.78 2.45; Zn 1.92 -1.90 -1.61; O -1.41 0.60 -2.81; In -0.17 3.27 -0.09; O 0.33 -2.82 -2.05", "imaginary_wavenumber_cm⁻¹": 537}, "end": {"hydrogen_is": "a hydroxyl", "hydrogen": [{"nearest_O_Å": 0.983, "next_O_Å": 1.72, "between_those_O_Å": 2.68, "nearest_O's_metals": "In at 2.22 Å (6 O), In at 2.23 Å (6 O), In at 2.25 Å (6 O)", "Bader_charge_e": 0.59}]}, "end_over_the_start_eV": {"r²SCAN": 1.02, "HSE06": 1.09, "DD-PBE0": 1.1, "HISS": 1.19, "HSE06, relaxed": 1.08}, "barrier_eV": {"r²SCAN": 1.29, "HSE06": 1.36, "DD-PBE0": 1.39, "HISS": 1.52, "HSE06, relaxed": 1.35}, "barrier's_range_across_methods": {"eV": 0.23, "percent_of_their_mean": 17}, "zero-point_change_eV": -0.13, "rates": {"100 °C": {"prefactor_THz": 630.0, "log10_of_the_rate_per_second": {"r²SCAN": -2.6, "HSE06": -3.6, "DD-PBE0": -3.9, "HISS": -5.7, "HSE06, relaxed": -3.4}, "range_in_decades": 3.1, "H's_rate_over_D's": 3.1}, "250 °C": {"prefactor_THz": 220.0, "log10_of_the_rate_per_second": {"r²SCAN": 2.0, "HSE06": 1.2, "DD-PBE0": 1.0, "HISS": -0.3, "HSE06, relaxed": 1.4}, "range_in_decades": 2.2, "H's_rate_over_D's": 2.3}, "400 °C": {"prefactor_THz": 130.0, "log10_of_the_rate_per_second": {"r²SCAN": 4.5, "HSE06": 3.9, "DD-PBE0": 3.7, "HISS": 2.8, "HSE06, relaxed": 4.0}, "range_in_decades": 1.7, "H's_rate_over_D's": 2.0}}}, {"hop": "the proton moves to another O", "saddles_on_the_way": 1, "H_moves_Å": [2.1], "film's_change": {"furthest_move": "Zn by 1.47 Å", "move_over_0.5_Å": "2 Zn, 1 O and 1 In", "bonds_broken": "3 Zn–O", "bonds_made": "1 In–O and 4 Zn–O"}, "saddle": {"its_unstable_mode_moves_most": "H", "hydrogen": [{"nearest_O_Å": 1.117, "next_O_Å": 1.36, "between_those_O_Å": 2.46, "nearest_O's_metals": "Zn at 2.15 Å (5 O), In at 2.19 Å (5 O), In at 2.24 Å (5 O), In at 2.60 Å (6 O)", "Bader_charge_e": 0.59}], "atoms_within_3.5_Å_of_the_moving_H_xyz": "H 0.00 0.00 0.00; O -0.74 -0.68 0.49; O 1.10 0.69 -0.40; Zn -1.97 0.75 -0.55; In 1.57 -0.08 1.52; Zn 0.77 -0.35 -2.10; O -0.80 0.72 -2.33; O 0.25 1.79 1.98; O 0.80 -2.26 -1.49; In -0.62 -2.83 0.07; In 0.75 2.86 0.18; O -1.28 2.61 -0.56; In -2.54 -0.86 1.81; O -2.81 -0.68 -1.61; O 3.06 -1.20 0.48; O -2.99 1.14 1.17", "imaginary_wavenumber_cm⁻¹": 322}, "end": {"hydrogen_is": "a hydroxyl", "hydrogen": [{"nearest_O_Å": 0.98, "next_O_Å": 2.05, "between_those_O_Å": 3.01, "nearest_O's_metals": "In at 2.23 Å (5 O), In at 2.26 Å (5 O), In at 2.35 Å (6 O)", "Bader_charge_e": 0.6}]}, "end_over_the_start_eV": {"r²SCAN": 1.08, "HSE06": 1.2, "DD-PBE0": 1.23, "HISS": 1.39, "HSE06, relaxed": 1.18}, "barrier_eV": {"r²SCAN": 1.37, "HSE06": 1.3, "DD-PBE0": 1.3, "HISS": 1.26, "HSE06, relaxed": 1.29}, "barrier's_range_across_methods": {"eV": 0.11, "percent_of_their_mean": 8}, "zero-point_change_eV": -0.06, "rates": {"100 °C": {"prefactor_THz": 16.0, "log10_of_the_rate_per_second": {"r²SCAN": -5.3, "HSE06": -4.4, "DD-PBE0": -4.4, "HISS": -3.8, "HSE06, relaxed": -4.2}, "range_in_decades": 1.5, "H's_rate_over_D's": 2.6}, "250 °C": {"prefactor_THz": 8.3, "log10_of_the_rate_per_second": {"r²SCAN": -0.3, "HSE06": 0.4, "DD-PBE0": 0.4, "HISS": 0.8, "HSE06, relaxed": 0.5}, "range_in_decades": 1.1, "H's_rate_over_D's": 2.0}, "400 °C": {"prefactor_THz": 5.7, "log10_of_the_rate_per_second": {"r²SCAN": 2.5, "HSE06": 3.0, "DD-PBE0": 3.0, "HISS": 3.3, "HSE06, relaxed": 3.1}, "range_in_decades": 0.8, "H's_rate_over_D's": 1.7}}, "notes": ["In HISS there is little or no barrier back, so the end wouldn't last."]}]}, {"charge": "−1", "start": {"hydrogen_is": "H on metal", "hydrogen": [{"nearest_O_Å": 2.494, "its_metals": "Zn at 1.72 Å (4 O), In at 1.81 Å (4 O)", "Bader_charge_e": -0.42}]}, "search": "22 relaxations at neighbouring places, 13 NEBs and 21 saddles", "ionising": "It can give electrons to the conduction band, as it becomes a hydroxyl. In r²SCAN the lowest such way found has its top 0.68 eV over the start. That is only an upper bound, and has no rate, since the band lies well over its true edge at this k-point.", "hops": [{"hop": "H moves among the metals", "saddles_on_the_way": 2, "at_the_highest": "a rearrangement on the way", "H_moves_Å": [2.61], "film's_change": {"furthest_move": "O by 1.80 Å", "move_over_0.5_Å": "3 O and 1 Zn", "bonds_broken": "2 In–O and 1 Zn–O", "bonds_made": "1 In–O and 1 Zn–O"}, "saddle": {"its_unstable_mode_moves_most": "Zn", "hydrogen": [{"nearest_O_Å": 2.436, "its_metals": "Zn at 1.73 Å (4 O), In at 1.76 Å (4 O)", "Bader_charge_e": -0.39}], "moving_O's_metals": "In at 2.04 Å (4 O), In at 2.11 Å (5 O), In at 2.11 Å (5 O)", "atoms_within_3.5_Å_of_the_moving_O_xyz": "O 0.00 0.00 0.00; In -1.73 0.09 1.08; In 1.40 -1.58 -0.05; In -0.68 0.25 -1.98; O 0.68 -1.31 -2.21; Zn 0.91 1.90 1.69; O -2.44 1.01 -0.83; O 1.39 -1.36 2.10; O -0.86 1.54 2.30; O 3.06 -0.52 -0.56; O 1.05 3.20 0.15; O -1.48 -1.24 2.87; O 0.42 -3.45 -0.07", "imaginary_wavenumber_cm⁻¹": 71}, "end": {"hydrogen_is": "H on metal", "hydrogen": [{"nearest_O_Å": 2.463, "its_metals": "In at 1.92 Å (5 O), In at 1.93 Å (4 O)", "Bader_charge_e": -0.47}]}, "end_over_the_start_eV": {"r²SCAN": -0.2, "HSE06": -0.35, "DD-PBE0": -0.37, "HISS": -0.52, "HSE06, relaxed": -0.35}, "barrier_eV": {"r²SCAN": 0.39, "HSE06": 0.31, "DD-PBE0": 0.31, "HISS": 0.28, "HSE06, relaxed": 0.32}, "barrier's_range_across_methods": {"eV": 0.11, "percent_of_their_mean": 33}, "zero-point_change_eV": 0.03, "other_saddles_that_slow_it": [{"over_r²SCAN's_highest_eV": {"r²SCAN": 0.0, "HSE06": -0.02, "DD-PBE0": -0.03, "HISS": -0.05}, "imaginary_wavenumber_cm⁻¹": 74, "zero-point_change_eV": 0.04, "prefactor_THz": {"100 °C": 0.28, "250 °C": 0.36, "400 °C": 0.41}}], "rates": {"100 °C": {"prefactor_THz": 1.0, "log10_of_the_rate_per_second": {"r²SCAN": 6.1, "HSE06": 7.3, "DD-PBE0": 7.4, "HISS": 8.0, "HSE06, relaxed": 7.3}, "range_in_decades": 1.9, "H's_rate_over_D's": 1.1}, "250 °C": {"prefactor_THz": 1.3, "log10_of_the_rate_per_second": {"r²SCAN": 7.7, "HSE06": 8.6, "DD-PBE0": 8.6, "HISS": 9.1, "HSE06, relaxed": 8.6}, "range_in_decades": 1.4, "H's_rate_over_D's": 1.0}, "400 °C": {"prefactor_THz": 1.4, "log10_of_the_rate_per_second": {"r²SCAN": 8.6, "HSE06": 9.3, "DD-PBE0": 9.3, "HISS": 9.7, "HSE06, relaxed": 9.3}, "range_in_decades": 1.1, "H's_rate_over_D's": 1.0}}, "notes": ["Its rates, and H's over D's (in r²SCAN), count the other saddle given too, while the barrier and the prefactor beside them are those of r²SCAN's highest alone. A height over it is from single points at both saddles, as the search left them, with spin tested only at a narrow gap. Relaxed HSE06 takes HSE06's."]}, {"hop": "H moves among the metals", "saddles_on_the_way": 1, "H_moves_Å": [2.62], "film's_change": {"furthest_move": "O by 1.74 Å", "move_over_0.5_Å": "2 O", "bonds_broken": "1 In–O", "bonds_made": "1 In–O"}, "saddle": {"its_unstable_mode_moves_most": "H", "hydrogen": [{"nearest_O_Å": 2.337, "its_metals": "In at 1.73 Å (4 O)", "Bader_charge_e": -0.36}], "atoms_within_3.5_Å_of_the_moving_H_xyz": "H 0.00 0.00 0.00; In 1.50 -0.76 -0.43; O -0.48 -0.27 2.27; O -2.11 0.43 -1.08; O 0.81 0.12 -2.42; In -0.41 1.77 -1.81; In -2.44 -0.59 0.91; O -0.81 2.57 0.16; O 2.62 0.52 0.79; O -1.55 -2.32 0.34; In -0.47 1.79 2.14; O 1.68 -2.07 1.38; In 1.93 -0.34 2.59; Zn -1.07 -2.73 -1.48; Zn 0.03 -3.09 1.21", "imaginary_wavenumber_cm⁻¹": 75}, "end": {"hydrogen_is": "H on metal", "hydrogen": [{"nearest_O_Å": 2.345, "its_metals": "In at 1.89 Å (5 O), In at 2.04 Å (5 O)", "Bader_charge_e": -0.47}]}, "end_over_the_start_eV": {"r²SCAN": 0.05, "HSE06": -0.09, "DD-PBE0": -0.12, "HISS": -0.3, "HSE06, relaxed": -0.07}, "barrier_eV": {"r²SCAN": 0.47, "HSE06": 0.38, "DD-PBE0": 0.36, "HISS": 0.25, "HSE06, relaxed": 0.39}, "barrier's_range_across_methods": {"eV": 0.22, "percent_of_their_mean": 61}, "zero-point_change_eV": 0.04, "rates": {"100 °C": {"prefactor_THz": 0.35, "log10_of_the_rate_per_second": {"r²SCAN": 5.2, "HSE06": 6.4, "DD-PBE0": 6.7, "HISS": 8.2, "HSE06, relaxed": 6.2}, "range_in_decades": 3.0, "H's_rate_over_D's": 1.2}, "250 °C": {"prefactor_THz": 0.45, "log10_of_the_rate_per_second": {"r²SCAN": 7.1, "HSE06": 8.0, "DD-PBE0": 8.2, "HISS": 9.3, "HSE06, relaxed": 7.8}, "range_in_decades": 2.2, "H's_rate_over_D's": 1.1}, "400 °C": {"prefactor_THz": 0.5, "log10_of_the_rate_per_second": {"r²SCAN": 8.2, "HSE06": 8.9, "DD-PBE0": 9.0, "HISS": 9.8, "HSE06, relaxed": 8.7}, "range_in_decades": 1.7, "H's_rate_over_D's": 1.1}}}]}], "note_on_the_runs": "A run of rough relaxations has up to four, with the time of all and the steps of the longest.", "run_times": ["rough r²SCAN relaxations of a search, in our DFT code, 11 runs (155 atoms): 202 to 1,633 s each on 4 vCPUs (AMD EPYC, Intel Xeon).", "rough r²SCAN bands, with their saddles and descents, in our DFT code, 40 runs (155 atoms): 256 to 5,498 s each on 4 vCPUs (AMD EPYC, Intel Xeon).", "r²SCAN saddle search and single point, in our DFT code, 6 runs (155 atoms): 362 to 986 s each on 8 vCPUs (Intel Xeon).", "single points in HSE06, DD-PBE0, HISS, with the search for lower states, in our DFT code, 8 runs (155 atoms): 518 to 1,334 s each on 16 vCPUs (AMD EPYC, Intel Xeon).", "HSE06 saddle search and single point, in our DFT code (155 atoms): 38 s on one H100.", "r²SCAN relaxation and single point, in our DFT code, 5 runs (155 atoms): 306 to 939 s each on 8 vCPUs (Intel Xeon).", "HSE06 relaxation and single point, in our DFT code, 4 runs (155 atoms): 289 to 675 s each on 16 vCPUs (AMD EPYC, Intel Xeon).", "the whole cell's rough r²SCAN force constants, by finite differences, in our DFT code, 5 runs (155 atoms): 153 to 209 s each on one H100.", "HSE06 saddle search and single point, in our DFT code, 4 runs (155 atoms): 571 to 2,373 s each on 16 vCPUs (AMD EPYC, Intel Xeon).", "the whole cell's rough r²SCAN force constants, by finite differences, in our DFT code, 3 runs (155 atoms): 2,707 to 3,549 s each on 16 vCPUs (AMD EPYC).", "single points in HSE06, DD-PBE0, HISS, with the search for lower states, in our DFT code, 2 runs (155 atoms): 44 s each on one H100.", "HSE06 relaxation and single point, in our DFT code (155 atoms): 43 s on one H100.", "single points in r²SCAN, HSE06, DD-PBE0, HISS, with the search for lower states, in our DFT code, 2 runs (155 atoms): 39 to 52 s each on one H100."]}